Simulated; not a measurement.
{"material": "amorphous Ta₅₉Ba₂₃Si₁₈ oxide", "nominal_atomic_percent": {"Ba": 7.5, "O": 67.37, "Si": 5.87, "Ta": 19.25}, "how_its_cells_were_made": "The learned potential PET-MAD-S 1.6 cooled 6 melts of about 104 atoms (starting temperature 4000 to 4500 K) at 88 to 99 K/ps, with its pressure corrected to DFT's, to 45% of their starting temperature, and then to 300 K in a few ps. VASP, in r²SCAN+rVV10 without spin, then relaxed each glass's atoms and volume at 0 K. Springs kept the hot anions from pairing. So fast a quench leaves more disorder than a real glass has, and the composition may really crystallise or unmix.", "cell": "Number 1 of 6. One cell's values scatter about the glass's.", "atoms_in_the_cell": {"Ba": 8, "O": 70, "Si": 6, "Ta": 20}, "structure": {"method": "A learned potential's quench, last relaxed in r²SCAN+rVV10 by our DFT code.", "cubic_cell_side_angstrom": 11.546, "positions_angstrom": {"Ba": [[2.99, 5.33, 5.13], [9.05, 6.26, 4.09], [2.27, 1.9, 3.54], [0.56, 4.01, 9.29], [10.23, 10.49, 10.17], [7.86, 10.41, 4.58], [7.81, 4.18, 8.84], [6.51, 3.04, 4.0]], "O": [[9.5, 8.69, 6.48], [2.09, 9.08, 6.42], [0.77, 7.29, 2.57], [11.53, 10.78, 5.86], [0.26, 7.86, 4.94], [5.54, 6.85, 8.2], [4.29, 7.37, 10.28], [1.19, 1.63, 10.66], [6.75, 8.32, 10.6], [5.1, 5.8, 1.31], [2.63, 5.7, 1.51], [1.88, 10.99, 8.5], [6.33, 10.5, 9.06], [9.0, 7.9, 8.98], [4.06, 4.09, 3.19], [9.38, 1.16, 6.05], [9.82, 7.8, 11.29], [4.92, 0.84, 3.99], [4.04, 2.43, 5.95], [9.7, 8.53, 2.75], [8.05, 5.99, 10.82], [6.99, 8.66, 7.47], [4.35, 10.05, 5.33], [1.09, 0.5, 1.52], [6.99, 7.79, 4.77], [11.04, 2.17, 2.74], [9.22, 3.72, 4.66], [10.22, 5.64, 9.48], [0.33, 1.95, 5.55], [3.71, 2.48, 9.75], [6.33, 0.15, 6.37], [6.38, 10.33, 2.37], [2.22, 10.78, 11.05], [2.04, 1.96, 8.02], [3.13, 4.51, 7.58], [2.61, 7.09, 8.02], [2.77, 8.01, 4.18], [3.81, 3.52, 0.66], [5.84, 5.22, 5.55], [8.46, 10.11, 0.43], [9.89, 2.96, 8.06], [4.03, 9.41, 8.6], [4.41, 0.78, 8.0], [0.76, 6.64, 0.2], [10.09, 1.24, 0.01], [5.11, 4.36, 9.02], [8.42, 0.72, 8.38], [10.39, 5.94, 1.83], [6.43, 3.97, 11.46], [6.34, 1.68, 9.95], [7.67, 4.8, 2.31], [11.02, 0.6, 8.05], [7.28, 7.45, 1.53], [0.12, 9.47, 0.77], [0.19, 8.89, 8.17], [8.07, 6.43, 6.92], [1.78, 8.34, 10.22], [1.04, 4.55, 3.39], [4.07, 0.78, 11.35], [4.36, 7.57, 6.01], [2.72, 5.44, 10.31], [8.56, 1.23, 3.61], [1.18, 9.82, 3.19], [0.39, 3.75, 0.6], [5.38, 10.16, 0.13], [2.85, 8.56, 1.13], [5.82, 1.65, 1.33], [3.39, 11.09, 2.2], [2.52, 0.3, 5.74], [6.16, 2.57, 7.52]], "Si": [[9.69, 1.46, 7.62], [9.34, 6.75, 10.15], [8.45, 7.91, 7.48], [3.95, 4.72, 1.73], [3.42, 8.77, 5.49], [1.25, 8.32, 3.7]], "Ta": [[10.72, 7.91, 1.4], [6.99, 9.2, 0.82], [5.7, 8.64, 9.12], [11.5, 1.85, 0.87], [2.62, 0.75, 9.88], [1.06, 0.82, 6.85], [1.83, 10.24, 1.28], [11.42, 9.08, 6.36], [5.18, 2.53, 11.23], [3.9, 5.85, 8.89], [9.95, 2.1, 4.4], [6.49, 0.65, 8.31], [4.5, 0.43, 5.73], [2.6, 7.13, 11.45], [2.2, 8.93, 8.52], [6.18, 6.9, 6.14], [4.29, 2.87, 7.86], [6.97, 5.61, 0.88], [0.62, 5.25, 1.76], [5.06, 11.44, 1.47]]}}, "density": {"method": "The volume that VASP's r²SCAN+rVV10 gave after the learned potential's quench.", "known_error": "It was 4% from the measured density (root mean square) in 45 oxide glasses and dense films.", "g_per_cm3": 6.48}, "thermal_conductivity": {"method": "Calculated by the harmonic theory of Allen and Feldman, in r²SCAN+rVV10 without spin, by our plane-wave PAW DFT code. That relaxed the cell's atoms again at its volume, to 0.003 eV/Å, and found its force constants by perturbation theory, at 500 eV and Γ. They were interpolated to 4×4×4 wavevectors, with the long-ranged forces of the Born charges. A mode's diffusivity sums its couplings to the others by the heat flux, and we gave that sum's delta function a Gaussian's standard deviation of 1 meV, which is four spacings of the lower half of the modes. The modes have Bose–Einstein statistics, and the structure is frozen at every temperature. Anharmonicity, the long free paths of sound waves, any electrons' heat and a film's interfaces are left out.", "known_error": "It usually reads low, and it failed its check on films. For about 55 bulk oxide glasses at room temperature, it gave a median 0.8 of the measured value, and 0.65 to 1.1 for eight in ten. About a quarter of those were measured as diffusivities, which we multiplied by our own heat capacities. For 19 oxide and nitride films the median was 0.8 too, but that range was 0.5 to 1.6, and it predicted the changes between one laboratory's films no better than assuming none. In–Zn and In–Ga–Zn oxides read 0.45 to 0.75, and no oxide of Hf or Zr could be checked. Other temperatures are nearly unchecked, and the cold values can be much lower still, as Si₃N₄'s was at 100 K.", "cautions": ["Some of these results are doubtful; see the notes after them."], "at_300_k_w_per_m_k": 0.518, "along_x_y_and_z_at_300_k_w_per_m_k": [0.488, 0.591, 0.476], "by_temperature_w_per_m_k": {"100 K": 0.289, "150 K": 0.372, "200 K": 0.435, "250 K": 0.482, "300 K": 0.518, "400 K": 0.566, "500 K": 0.595, "600 K": 0.613}, "notes_on_the_results": {"cautions": ["In this cell, some interpolated modes away from Γ are imaginary, and are left out."]}}, "dielectric_response": {"method": "Perturbation theory in r²SCAN+rVV10 by our DFT code, on a shifted 2×2×2 mesh, with the ions' part from the harmonic modes at Γ. One soft mode can dominate that part in a cell.", "known_error": "These weren't themselves checked against measurements. In 356 oxide cells both constants were a median 2% above those of a method in VASP, whose static constant erred by about 25% against measured oxides. That one was 1.6 to 1.8 times too high for five of nine films with much La or Zr, and only 0.4 to 0.6 of the four highest measured constants, those of Nb₂O₅, SrTa₂O₆, LaLuO₃ and a bismuth borate.", "electronic_dielectric_constant": 3.62, "static_dielectric_constant": 16.1, "mean_born_charges_e": {"Ba": 2.86, "O": -2.2, "Si": 3.55, "Ta": 5.49}}, "run_times": ["r²SCAN+rVV10 relaxation, perturbation theory with a field and Allen–Feldman sums in our DFT code (104 atoms): 652 s on 16 vCPUs (AMD EPYC)."]}